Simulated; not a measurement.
{"subject": "A step of wet etching: the Ge–H bond of GeH₂(SiH₃)–H, attacked in water by H₂O₂ with NH₃, as an oxidant, with 3 further water molecules", "context": "The cluster is a free molecule that stands for one site of SiGe, with no lattice to hold it. The etchant is met in the SC-1 clean. Clusters and etchants are crossed systematically, so this needn't be a workable etch, and one step's rate isn't a film's etch rate.", "cluster_smiles": "[SiH3][GeH2:1][H:2]", "etchant_smiles": "[OH:3][OH:4].N", "numbered_atoms": "1 is the centre, 2 leaves it, and 3 or an atom like it attacks, and parts from 4. Protons on N, O, S and halogens are free to move, so the names are of the starting forms.", "total_charge": 0, "method": {"search": "A learned potential (OrbMol-v2), with a correction for the solvent that we fitted to DFT, searched at random for the complexes, intermediates and saddles, with protons passing directly or by way of the other molecules. It kept only paths on which the named etchant breaks the named bond, though a water may bind the centre too, and which leave the cluster's other bonds whole. So an attack by another of the molecules, on another bond or on a capping group may be faster. Most of that search ran on a quicker network that we taught to copy the potential, which then refined the lowest. All structures are closed shells, so no path by way of radicals, or of the solid's own electrons and holes, was searched.", "structures_and_vibrations": "B3LYP-D4 in PySCF, in a C-PCM continuum of water with SMD's radii (but at least 2 Å for metals), then converged the lowest candidates, followed each saddle downhill to both its ends by relaxations in short steps, and gave the vibrations, by differences of its forces. Its basis is def2-SVP on H to F, and def2-TZVP on heavier atoms without the main groups' f functions, with diffuse functions on N, chalcogens and halogens. Every structure, vibration and energy here is from DFT or beyond. ", "energies": "Final energies are single points by PySCF, in the def2-TZVPD basis with density fitting, in SMD's continuum of water at 25 °C, with SMD18's radii for Br and I and at least 2 Å for each metal. Elements past Kr have def2's scalar-relativistic core potentials, and there is no other relativity, no spin–orbit coupling and no counterpoise correction. The second continuum is C-PCM, with 1.2 times the van der Waals radii (1.32 Å for H, and at least 2.4 Å for metals) and no surface tensions. The values in a vacuum are on the same structures. There most ions with two or more negative charges don't bind their last electrons, which only the basis holds in. CCSD(T) is a composite estimate of its basis limit in a vacuum, with ωB97M-V's solvation energy added: Hartree–Fock in quadruple zeta, MP2's correlation extrapolated from triple and quadruple zeta (both by PySCF), and Psi4's DLPNO-CCSD(T) less its local MP2 in triple zeta, with its normal cut-offs, but for a tight one on pairs and looser ones on triples. The bases are jun-cc-pV(n+d)Z for H, B to F and Al to Cl, cc-pwCVnZ for the d block, and aug-cc-pwCVnZ less its highest diffuse shell for the heavier p block, with core potentials from Cu on. The d block's outer cores and the heavier p block's d shells are correlated, and other cores are frozen. On 14 small reactions of ours, the local approximation was 0.014 eV (0.6% of their mean size) from canonical CCSD(T) on average, and at most 0.04 eV (3%), and bound every complex a little too weakly.", "charges_and_bond_orders": "Charges, Wiberg's bond orders (both in intrinsic atomic orbitals) and frontier levels are ωB97M-V's in SMD. Atoms are numbered by their lines in that point's own structure, and angles are in degrees.", "free_energies": "A free energy adds to each method's energy the zero-point and thermal terms of a rigid rotor and harmonic oscillator, with Grimme's free-rotor entropy for soft modes, at 1 mol/L. Each state is the lowest arrangement that was found for it, with no symmetry number or entropy of conformers, so values are for one bond. Changes of conformer and of hydrogen bonds, the moves of protons away from an intermediate's centre or within the reactants' and products' complexes, and a metal's uptake of water are all taken to be fast.", "barriers_and_rates": "The barrier is the largest rise in free energy along the path, from the separate reactants, their complex, or any intermediate that is reached before that rise's top. B3LYP-D4, with estimated thermal terms, judges which minima off the path are so reached. But where such a minimum seemed deep enough to raise the barrier, and its way in lay within about 30 kJ/mol of that top, ωB97M-V at 25 °C settles it for all methods. Every method's barrier is along the path that is lowest by ωB97M-V, which needn't be its own lowest. Rates are Eyring's, with no tunnelling or recrossing. The continuum is that of pure water at 25 °C at every temperature, which is a rough stand-in for a hot or concentrated bath, and its own entropy is counted in the energy. Bringing molecules together costs a gas's entropy here, so a barrier from the separate reactants probably grows too fast with temperature, by roughly 15 kJ/mol in 100 K, and these rates give no reliable activation energy."}, "known_errors": "These calculations missed their check against measurements, in every method. On 31 measured rates of molecules in water, ωB97M-V's barriers are 13 kJ/mol (17%) off on average, which is over a hundredfold in rate. It orders 49 of 53 clearly different pairs of molecules' rates rightly, but its differences are about as far off as the measured ones are large. Against 19 etch rates of Si, Ge and their compounds, each taken as one site's barrier, it's 27 kJ/mol (30%) off, and orders only 16 of 21 clear pairs rightly, so it doesn't predict selectivities. Its 22 activation energies are 30 kJ/mol (51%) too low on average. No molecule tested an oxidation, fluoride's attack on Si, or any bond of Si or Ge but Si–O, and nothing tested HfO₂, ZrO₂, a low-k film or any III–V compound but AlN. For bonds of Ge, ωB97M-V rightly makes SiGe slower than Si in TMAH, but with a barrier 40 kJ/mol (46%) too high. That of Ge in H₂O₂ is 57 (83%) too high, which wrongly makes it slower than Si there, though it really etches far faster. In our oxidations by peroxides, ωB97M-V is on average 14 kJ/mol (about 12% of the barrier) above CCSD(T) at 100 highest saddles whose O–O is over 1.7 Å, by up to 49, but on average level with it at 292 shorter ones. So a barrier with a long O–O is probably too high, and its choice between two mechanisms with unlike O–O lengths is unreliable. The products' complex is the lowest oxidised form that was found, which may lie further steps beyond the last saddle. In our own tests, three new searches in place of the one, with an earlier and less thorough way of following them up, moved 102 barriers by 4 kJ/mol (6%) on average, 13 of them by over 10, and by at most 26. Converging and vibrating the structures again in a triple-zeta basis on every atom moved 21 smaller cases' barriers by 1.2 kJ/mol (1.4%) on average, and by at most 4. The forces leave out the grid's response. Adding it, on a finer grid, moved 34 structures' free energies by 0.3 kJ/mol on average (0.4% of a typical barrier), and by at most 3.", "separate_reactants": {"about": "The zero of every level is the cluster alone at 1 mol/L, and the etchant together with its waters at 1 mol/L, each in the continuum. That leaves out the coming together of NH₃ and H₂O₂ from a dilute bath, whose free energy is +3 kJ/mol by ωB97M-V at 1 mol/L, from three waters round each.", "cluster": {"centre": "Ge2", "centre's_charge": 0.23, "centre's_neighbours": [{"atoms": "Ge2–H6", "group": "H, which leaves", "length_ang": 1.542, "bond_order": 0.97, "charge": -0.09}, {"atoms": "Ge2–Si1", "group": "SiH₃", "length_ang": 2.39, "bond_order": 1.01, "charge": 0.43, "angle_from_the_leaving_atom": 111}, {"atoms": "Ge2–H7", "group": "H", "length_ang": 1.542, "bond_order": 0.97, "charge": -0.09, "angle_from_the_leaving_atom": 108}, {"atoms": "Ge2–H8", "group": "H", "length_ang": 1.542, "bond_order": 0.97, "charge": -0.09, "angle_from_the_leaving_atom": 108}], "highest_filled_eV": -10.049, "lowest_empty_eV": 1.314}, "etchant_with_its_waters": {"molecules": "H₂O₂ + NH₃ + 3 H₂O", "highest_filled_eV": -10.094}}, "mechanism": "oxidation in one step", "lowest_path_found": [{"point": "the reactants' complex", "molecules": "GeSiH₆ + H₂O₂ + NH₃ + 3 H₂O", "free_energy_at_25_C_kJ_per_mol": {"ωB97M-V": 27.4, "PBE0-D3(BJ)": 26.4, "r²SCAN-D4": 27.8, "LC-ωPBE-D3(BJ)": 26.8, "ωB97M-V in C-PCM": 37.5}, "energy_without_thermal_terms_by_ωB97M-V_kJ_per_mol": -22.5, "centre": "Ge2", "centre's_charge": 0.22, "centre's_neighbours": [{"atoms": "Ge2–H3", "group": "H, which leaves", "length_ang": 1.542, "bond_order": 0.97, "charge": -0.09}, {"atoms": "Ge2–Si1", "group": "SiH₃", "length_ang": 2.39, "bond_order": 1.01, "charge": 0.42, "angle_from_the_leaving_atom": 111}, {"atoms": "Ge2–H13", "group": "H", "length_ang": 1.544, "bond_order": 0.97, "charge": -0.08, "angle_from_the_leaving_atom": 108}, {"atoms": "Ge2–H14", "group": "H", "length_ang": 1.54, "bond_order": 0.97, "charge": -0.08, "angle_from_the_leaving_atom": 108}]}, {"point": "saddle 1", "what": "Between the two ends of its descents, Ge2–O4 forms, H3–O4 forms, Ge2–H3 breaks, O4–O5 breaks and H21 moves from N6 to O5.", "unstable_mode_per_cm": "784i", "that_mode_mostly_changes": ["H3–O4", "Ge2–H3"], "free_energy_at_25_C_kJ_per_mol": {"ωB97M-V": 159.9, "PBE0-D3(BJ)": 132.9, "r²SCAN-D4": 96.7, "LC-ωPBE-D3(BJ)": 181.5, "ωB97M-V in C-PCM": 170.5}, "energy_without_thermal_terms_by_ωB97M-V_kJ_per_mol": 115.1, "centre": "Ge2", "centre's_charge": 0.25, "centre's_neighbours": [{"atoms": "Ge2–H3", "group": "H, which leaves", "length_ang": 1.659, "bond_order": 0.61, "charge": 0.07}, {"atoms": "Ge2–Si1", "group": "SiH₃", "length_ang": 2.387, "bond_order": 1.0, "charge": 0.43, "angle_from_the_leaving_atom": 110}, {"atoms": "Ge2–O4", "group": "O(O)", "length_ang": 2.819, "bond_order": 0.17, "charge": -0.61, "hydrogen_bonds_accepted": 2, "angle_from_the_leaving_atom": 15}, {"atoms": "Ge2–H13", "group": "H", "length_ang": 1.545, "bond_order": 0.96, "charge": -0.08, "angle_from_the_leaving_atom": 106}, {"atoms": "Ge2–H14", "group": "H", "length_ang": 1.544, "bond_order": 0.96, "charge": -0.08, "angle_from_the_leaving_atom": 106}], "other_changing_bonds": [{"atoms": "H3–O4", "length_ang": 1.288, "bond_order": 0.34}, {"atoms": "O4–O5", "length_ang": 1.802, "bond_order": 0.6}]}, {"point": "the products' complex", "molecules": "GeSiH₆O + NH₃ + 4 H₂O", "free_energy_at_25_C_kJ_per_mol": {"ωB97M-V": -330.8, "PBE0-D3(BJ)": -329.0, "r²SCAN-D4": -327.8, "LC-ωPBE-D3(BJ)": -331.4, "ωB97M-V in C-PCM": -322.8}, "energy_without_thermal_terms_by_ωB97M-V_kJ_per_mol": -383.7, "centre": "Ge2", "centre's_charge": 0.65, "centre's_neighbours": [{"atoms": "Ge2–H3", "group": "H(O), which leaves", "length_ang": 2.421, "bond_order": 0, "charge": 0.36}, {"atoms": "Ge2–Si1", "group": "SiH₃", "length_ang": 2.395, "bond_order": 0.97, "charge": 0.41}, {"atoms": "Ge2–O4", "group": "OH", "length_ang": 1.831, "bond_order": 0.73, "charge": -0.83, "hydrogen_bonds_accepted": 2}, {"atoms": "Ge2–H13", "group": "H", "length_ang": 1.539, "bond_order": 0.95, "charge": -0.09}, {"atoms": "Ge2–H14", "group": "H", "length_ang": 1.543, "bond_order": 0.94, "charge": -0.1}]}], "barrier": {"at_25_C_kJ_per_mol": {"ωB97M-V": 159.9, "PBE0-D3(BJ)": 132.9, "r²SCAN-D4": 96.7, "LC-ωPBE-D3(BJ)": 181.5, "ωB97M-V in C-PCM": 170.5}, "range_over_the_methods_kJ_per_mol": 84.8, "that_range_as_percent_of_ωB97M-V's_barrier": 53, "by_ωB97M-V_it_runs": "from the separate reactants to saddle 1", "its_parts_by_ωB97M-V_kJ_per_mol": {"energy_in_a_vacuum": 130.8, "the_continuum": -15.7, "zero_point_energy": -3.9, "thermal_enthalpy": 1.4, "minus_T_times_entropy": 47.3}, "the_same_rise_by_the_structures'_B3LYP-D4_kJ_per_mol": 124.2}, "rates": [{"celsius": 25, "barrier_by_ωB97M-V_kJ_per_mol": 159.9, "log10_of_the_rate_per_second_with_1_mol_per_L_of_etchant_with_its_parts_together": {"ωB97M-V": -15.2, "PBE0-D3(BJ)": -10.5, "r²SCAN-D4": -4.1, "LC-ωPBE-D3(BJ)": -19.0, "ωB97M-V in C-PCM": -17.1}}, {"celsius": 80, "barrier_by_ωB97M-V_kJ_per_mol": 169.0, "log10_of_the_rate_per_second_with_1_mol_per_L_of_etchant_with_its_parts_together": {"ωB97M-V": -12.1, "PBE0-D3(BJ)": -8.1, "r²SCAN-D4": -2.8, "LC-ωPBE-D3(BJ)": -15.3, "ωB97M-V in C-PCM": -13.7}}], "net_reaction": {"about": "That bond's reaction with the neutral reagent, between separate molecules in the continuum with no explicit water, each at 1 mol/L but for water, which is pure. The path's own products may differ from these, as by taking up water. Against eight measured equilibria, ωB97M-V's net reactions are 28 kJ/mol (109%) too favourable for the four in which HF replaces a borate's OH, and 6 (47%) off on average for the rest.", "smiles": "OO + [SiH3][GeH3] >> O + [OH][GeH2][SiH3]", "free_energy_at_25_C_kJ_per_mol": {"ωB97M-V": -351.4, "PBE0-D3(BJ)": -346.1, "r²SCAN-D4": -346.3, "LC-ωPBE-D3(BJ)": -351.9, "CCSD(T)": -360.5, "ωB97M-V in C-PCM": -344.6}, "energy_without_thermal_terms_by_ωB97M-V_kJ_per_mol": -367.7}, "starts_in_the_search": 8581, "doubts": ["Some of these results are doubtful; see the notes after them."], "series": ["Ge–H, with H or SiH₃ on the centre, in which what changes is the number of SiH₃ groups on the centre", "Ge(SiH₃)–H, with H or OH on the centre, in which what changes is the number of OH groups on the centre", "Ge(SiH₃)–H, with H or F on the centre, in which what changes is the number of F groups on the centre", "GeH₂(SiH₃)–H with each etchant"], "structures_ang": {"the separate cluster": ["Si -0.064 -1.006 -0.659", "Ge 0.063 0.990 0.649", "H -1.444 -1.201 -1.174", "H 0.865 -0.924 -1.816", "H 0.305 -2.189 0.162", "H -0.323 2.220 -0.197", "H 1.495 1.201 1.182", "H -0.896 0.911 1.854"], "the reactants' complex": ["Si -1.987 -1.820 0.846", "Ge -0.050 -1.075 2.031", "H 1.227 -1.251 1.184", "O 1.093 1.119 -2.387", "O -0.147 0.477 -2.024", "N 0.642 -2.048 -1.838", "O 0.541 3.047 1.299", "O -1.484 2.001 -0.185", "O 2.306 1.422 -0.006", "H -1.843 -3.259 0.500", "H -3.192 -1.662 1.702", "H -2.190 -1.053 -0.407", "H 0.123 -1.906 3.321", "H -0.170 0.407 2.431", "H 1.545 1.246 -1.505", "H 0.124 -0.518 -1.938", "H 1.083 -2.234 -0.934", "H -0.106 -2.737 -1.952", "H 1.341 -2.255 -2.556", "H -0.249 2.715 0.800", "H 0.410 2.731 2.206", "H -1.019 1.427 -0.843", "H -1.969 2.651 -0.715", "H 2.260 0.561 0.441", "H 1.713 2.012 0.528"], "saddle 1": ["Si -1.107 -0.132 -2.507", "Ge -0.247 2.029 -1.969", "H 0.222 2.087 -0.379", "O 0.531 1.403 0.668", "O 0.992 0.844 2.317", "N 1.051 -1.717 1.457", "O 2.384 -0.104 -0.617", "O -1.729 -2.117 0.968", "O -1.948 0.582 1.122", "H -1.213 -0.291 -3.982", "H -0.205 -1.184 -1.976", "H -2.456 -0.305 -1.913", "H -1.300 3.148 -2.131", "H 1.010 2.391 -2.788", "H 1.733 0.491 -0.148", "H 1.881 1.233 2.323", "H 1.472 -2.409 2.083", "H 1.607 -1.637 0.594", "H 0.071 -1.992 1.227", "H 3.255 0.189 -0.312", "H 1.049 -0.747 1.901", "H -1.996 -2.392 0.078", "H -1.885 -1.136 0.997", "H -1.008 0.908 0.964", "H -2.166 0.859 2.023"], "the products' complex": ["Si -1.487 0.258 -3.186", "Ge 0.198 1.561 -2.090", "H 0.713 -0.137 -0.443", "O 0.427 0.846 -0.420", "O 1.705 -0.647 3.043", "N 1.094 -1.748 -0.351", "O 1.792 1.823 1.681", "O -0.805 -1.726 2.327", "O -1.842 0.444 1.003", "H -1.786 0.811 -4.532", "H -1.016 -1.144 -3.328", "H -2.727 0.269 -2.367", "H -0.218 3.014 -1.803", "H 1.569 1.525 -2.798", "H 1.283 1.542 0.875", "H 1.731 0.229 2.597", "H 0.845 -2.283 -1.186", "H 2.084 -1.926 -0.167", "H 0.829 -1.022 2.804", "H 1.229 2.480 2.116", "H 0.569 -2.146 0.431", "H -1.348 -1.915 3.107", "H -1.258 -0.970 1.874", "H -1.043 0.644 0.448", "H -2.537 0.218 0.366"]}, "notes_on_the_results": {"doubts": ["The structures' own method gives a barrier 36 kJ/mol lower, so ωB97M-V's own saddle may lie elsewhere."]}, "run_times": ["search by a learned potential (OrbMol-v2) plus a model of solvation (25 atoms): 669 s on 32 vCPUs (AMD EPYC).", "convergence of saddles, with the descents to their ends, by B3LYP-D4 in C-PCM water, in PySCF (25 atoms): 688 s on 8 vCPUs (Intel Xeon).", "relaxation of the lowest candidates by B3LYP-D4 in C-PCM water, in PySCF, 2 runs (25 atoms): 318 to 381 s each on 8 vCPUs (AMD EPYC, Intel Xeon).", "vibrations by B3LYP-D4 in C-PCM water, in PySCF, 4 runs (17 to 25 atoms): 131 to 599 s each on 16 vCPUs (AMD EPYC, Intel Xeon).", "search by a learned potential (OrbMol-v2) plus a model of solvation, 4 runs (3 to 9 atoms): 10 to 60 s each on 4 vCPUs (AMD EPYC).", "relaxation of the lowest candidates by B3LYP-D4 in C-PCM water, in PySCF, 5 runs (3 to 17 atoms): 14 to 174 s each on 4 vCPUs (AMD EPYC).", "vibrations by B3LYP-D4 in C-PCM water, in PySCF, 4 runs (3 to 9 atoms): 7 to 107 s each on 4 vCPUs (AMD EPYC).", "search by a learned potential (OrbMol-v2) plus a model of solvation (17 atoms): 508 s on 16 vCPUs (AMD EPYC).", "def2-TZVPD single points in PySCF, in four functionals in SMD water, and in ωB97M-V also in C-PCM and a vacuum, 8 runs (3 to 25 atoms): 18 to 853 s each on 4 vCPUs (AMD EPYC, Intel Xeon)."]}